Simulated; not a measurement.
{"formula": "Ca8Pd2In", "space_group": "C2/m", "property": "electric field gradients and quadrupole couplings", "method": {"name": "r²SCAN", "program": "our DFT code", "known_error": "In our tests on 74 crystals, 83 quadrupole couplings of various elements lay typically 10% from the measured ones, and within 25% four times in five, though small ones can be far off."}, "notes": ["The gradients are for atoms at rest. Vzz is the tensor's principal value of largest size. A coupling is the size of eQVzz/h, for the isotope's tabulated quadrupole moment Q (Stone, IAEA, INDC(NDS)-0833, 2021). A site's number counts its element's sites in the structure's order.", "Spin–orbit coupling is left out, which can move the gradients at and beside In. In our tests it moved some heavy elements' by next to nothing, and Bi's in Bi₂Se₃ by over half.", "The gradient at Pd is what is left of large parts that cancel. In our repeats of gradients over 0.3 × 10²¹ V/m² that passed our other checks, our DFT code's and VASP's sizes differed by over a quarter at 3 of 36 sites of Pd and 12 of 55 of Pt."], "caution": "Some of these results are doubtful; see the notes after them.", "structure": {"cell": {"a": 9.222, "b": 13.594, "c": 5.703, "beta": 104.02}, "sites": [["Ca", "4g", 0, 0.2435, 0], ["Ca", "4i", 0.3761, 0, 0.1955], ["Ca", "8j", 0.1938, 0.1314, 0.5798], ["Pd", "4h", 0, 0.3165, 0.5], ["In", "2a", 0, 0, 0]], "relaxed_in": "r²SCAN", "starting_structure": "a calculated one from the Alexandria database"}, "values": {"sites": {"Ca1": {"Vzz_1e21_V_per_m2": 3.04, "asymmetry": 0.53, "isotope": "43Ca", "quadrupole_coupling_size_MHz": 3.0, "highest_NQR_line_MHz": 0.623}, "Ca2": {"Vzz_1e21_V_per_m2": 2.29, "asymmetry": 0.72, "isotope": "43Ca", "quadrupole_coupling_size_MHz": 2.26, "highest_NQR_line_MHz": 0.457}, "Ca3": {"Vzz_1e21_V_per_m2": 1.62, "asymmetry": 0.83, "isotope": "43Ca", "quadrupole_coupling_size_MHz": 1.6, "highest_NQR_line_MHz": 0.317}, "Pd": {"Vzz_1e21_V_per_m2": -1.8, "asymmetry": 0.34, "isotope": "105Pd", "quadrupole_coupling_size_MHz": 28.7, "highest_NQR_line_MHz": 8.43}, "In": {"Vzz_1e21_V_per_m2": -1.26, "asymmetry": 0.96, "Vzz_axis": "along b (towards a neighbouring Ca)", "isotope": "115In", "quadrupole_coupling_size_MHz": 23.5, "highest_NQR_line_MHz": 3.6}}}, "ground_state": {"method": "r²SCAN", "program": "our DFT code", "energy_above_hull_meV_per_atom": 64, "magnetic_order": "none"}, "notes_on_the_results": {"notes": ["At In, a coarser mesh of k-points changes the gradient by 8%.", "By Löwdin's projections, In's p orbital along the axis of Vzz holds 1.02 electrons, and the two across it 1.04 each on average. These counts move charge from anions to cations, so they compare only between sites with like neighbours, and to about 0.03 electron. In our tests an imbalance of under 0.2 electron followed the gradient poorly.", "At Ca1, Ca2, Ca3 and Pd, a coarser mesh of k-points may change the gradient by up to a quarter, or by 0.04 × 10²¹ V/m² where it is small.", "Where the asymmetry is near 1, Vzz's sign and axis say little."]}, "run_times": {"this_property": ["Our DFT code, r²SCAN single point with electric field gradients, 2 runs (11 atoms): 12 s (588 k-points) and 15 s (288 k-points) on 16 vCPUs.", "Our DFT code, r²SCAN single point (11 atoms, 288 k-points): 27 s on 16 vCPUs (Intel Xeon).", "Together these used 14 vCPU-minutes."]}}